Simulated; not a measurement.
{"formula": "NaCaB5O6(OH)6·5H2O", "space_group": "P-1", "property": "relaxed structure and ground state", "method": {"name": "rev-vdW-DF2", "program": "VASP 6.6.1", "in_general": "The crystal is relaxed with density functional theory in VASP, a plane-wave PAW code, using rev-vdW-DF2, a nonlocal van der Waals functional, with spin. DFT starts from a learned potential's guess (PET-MAD or PET-OMat) where that lies near the starting structure, and from the starting structure too where the guess goes far. A few collinear magnetic orders are tried wherever a moment survives, and the relaxation keeps the starting symmetry unless such an order lowers it. All this is at 0 K, for perfectly ordered crystals, without zero-point energy, spin–orbit coupling or a Hubbard U. VASP gives the energies, forces and stresses, and our own optimiser moves the atoms and the cell, with the stress corrected for the finite cutoff."}, "structure": {"cell": {"a": 6.604, "b": 8.712, "c": 12.784, "alpha": 105.18, "beta": 90.53, "gamma": 108.32}, "sites": [["Na", "2i", 0.2463, 0.4747, 0.0004], ["Ca", "2i", 0.2992, 0.143, 0.5256], ["H", "2i", 0.0315, 0.7866, 0.5551], ["H", "2i", 0.0939, 0.5849, 0.8406], ["H", "2i", 0.0661, 0.0838, 0.7076], ["H", "2i", 0.0962, 0.0968, 0.9195], ["H", "2i", 0.1269, 0.1466, 0.1073], ["H", "2i", 0.1188, 0.4037, 0.328], ["H", "2i", 0.131, 0.8239, 0.8182], ["H", "2i", 0.1764, 0.4332, 0.6305], ["H", "2i", 0.2985, 0.0749, 0.729], ["H", "2i", 0.3378, 0.1862, 0.9721], ["H", "2i", 0.291, 0.5833, 0.4933], ["H", "2i", 0.3232, 0.8037, 0.0916], ["H", "2i", 0.3298, 0.8001, 0.9641], ["H", "2i", 0.4246, 0.5348, 0.6447], ["H", "2i", 0.3929, 0.3593, 0.8014], ["H", "2i", 0.4917, 0.4453, 0.181], ["B", "2i", 0.1039, 0.6475, 0.2283], ["B", "2i", 0.2226, 0.7639, 0.4287], ["B", "2i", 0.2088, 0.1884, 0.275], ["B", "2i", 0.3328, 0.9473, 0.2995], ["B", "2i", 0.428, 0.824, 0.7701], ["O", "2i", 0.0023, 0.4846, 0.8619], ["O", "2i", 0.0614, 0.1118, 0.171], ["O", "2i", 0.075, 0.8406, 0.4955], ["O", "2i", 0.0943, 0.6243, 0.3311], ["O", "2i", 0.1406, 0.3125, 0.3533], ["O", "2i", 0.1881, 0.1878, 0.9813], ["O", "2i", 0.2124, 0.797, 0.2091], ["O", "2i", 0.2061, 0.0607, 0.3303], ["O", "2i", 0.2213, 0.1485, 0.711], ["O", "2i", 0.243, 0.7636, 0.8181], ["O", "2i", 0.3127, 0.4356, 0.5981], ["O", "2i", 0.3448, 0.7019, 0.494], ["O", "2i", 0.3821, 0.8974, 0.3945], ["O", "2i", 0.3939, 0.7739, 0.024], ["O", "2i", 0.431, 0.2657, 0.2435], ["O", "2i", 0.4648, 0.97, 0.7419], ["O", "2i", 0.4833, 0.4638, 0.855]], "relaxed_in": "rev-vdW-DF2", "starting_structure": "a measured one from the Crystallography Open Database", "before_relaxation": {"space_group": "P-1", "cell": {"a": 6.678, "b": 8.816, "c": 12.87, "alpha": 104.98, "beta": 90.36, "gamma": 109.05}, "sites": [["Na", "2i", 0.2438, 0.4774, 0.0015], ["Ca", "2i", 0.3042, 0.1422, 0.5256], ["H", "2i", 0.025, 0.807, 0.545], ["H", "2i", 0.078, 0.555, 0.842], ["H", "2i", 0.088, 0.092, 0.718], ["H", "2i", 0.113, 0.12, 0.931], ["H", "2i", 0.122, 0.134, 0.127], ["H", "2i", 0.128, 0.379, 0.331], ["H", "2i", 0.147, 0.811, 0.813], ["H", "2i", 0.229, 0.439, 0.627], ["H", "2i", 0.285, 0.086, 0.73], ["H", "2i", 0.294, 0.192, 0.973], ["H", "2i", 0.302, 0.603, 0.478], ["H", "2i", 0.336, 0.798, 0.078], ["H", "2i", 0.338, 0.809, 0.979], ["H", "2i", 0.418, 0.513, 0.634], ["H", "2i", 0.421, 0.392, 0.816], ["H", "2i", 0.487, 0.445, 0.165], ["B", "2i", 0.1005, 0.6536, 0.23], ["B", "2i", 0.2166, 0.7656, 0.4263], ["B", "2i", 0.2179, 0.1891, 0.276], ["B", "2i", 0.3315, 0.9494, 0.2998], ["B", "2i", 0.4276, 0.8263, 0.7697], ["O", "2i", 0.0025, 0.4776, 0.8597], ["O", "2i", 0.0631, 0.1132, 0.1772], ["O", "2i", 0.0735, 0.842, 0.4932], ["O", "2i", 0.0888, 0.6299, 0.3308], ["O", "2i", 0.1639, 0.3183, 0.3531], ["O", "2i", 0.185, 0.1925, 0.9794], ["O", "2i", 0.2071, 0.8015, 0.211], ["O", "2i", 0.216, 0.065, 0.3323], ["O", "2i", 0.224, 0.1462, 0.7106], ["O", "2i", 0.2405, 0.7617, 0.813], ["O", "2i", 0.3302, 0.4293, 0.6021], ["O", "2i", 0.3317, 0.7008, 0.4915], ["O", "2i", 0.3792, 0.8976, 0.3934], ["O", "2i", 0.3893, 0.7748, 0.0235], ["O", "2i", 0.4333, 0.2591, 0.2398], ["O", "2i", 0.4664, 0.9711, 0.7424], ["O", "2i", 0.487, 0.4707, 0.8586]]}}, "values": {"volume_Å3_per_atom": 8.38, "density_g_per_cm3": 2.01, "formation_energy_eV_per_atom": -1.694, "band_gap_eV": 5.11, "least_direct_gap_eV": 5.17, "magnetic_order": "none"}, "measured": ["Measured at an unlisted temperature: a = 6.678 Å, b = 8.816 Å, c = 12.870 Å, α = 104.98°, β = 90.36° and γ = 109.05° (Ghose et al., American Mineralogist 63, 160, 1978; COD 9000600). The relaxed volume is 2.6% smaller. In the measured cell, the relaxed fractional coordinates put every atom but H within 0.16 Å of its measured place, and every H within 0.35 Å. A measured place of H is often rough, above all where it was found with X-rays, which hardly see H and put it too near the atom that it is bonded to."], "notes_on_the_results": {"notes": ["Relaxed NaCaB₅O₆(OH)₆·5H₂O: space group P-1, 80 atoms in the primitive cell, 8.38 Å³ per atom, 2.01 g/cm³", "Neighbours: Na has 6 O at 2.35 to 2.45 Å [NaO₆ octahedron, angles 83 to 106°]. Ca has 8 O at 2.37 to 2.56 Å [1 more O at 3.28 Å]. H1, H3, H4, H5, H6, H8, H13, H14, H15 and H16 have 1 O at 0.98 to 1.00 Å, and face 1 O at 1.76 to 1.97 Å (O–H···O 153 to 177°). H2, H7, H9, H10 and H12 have 1 O at 1.00 to 1.03 Å, and face 1 O at 1.54 to 1.69 Å (O–H···O 162 to 174°). H11 has 1 O at 0.98 Å, and faces 1 O at 2.12 Å (O–H···O 138°). B1 and B5 have 3 O at 1.36 to 1.39 Å. B2, B3 and B4 have 4 O at 1.46 to 1.52 Å. O1 has 1 H at 1.00 Å, 1 B at 1.39 Å and 2 Na at 2.42 and 2.45 Å. O2, O5 and O10 have 1 H at 0.98 to 1.03 Å and 1 B at 1.39 to 1.50 Å. O3 has 1 H at 1.00 Å, 1 B at 1.50 Å and 2 Ca at 2.51 and 2.54 Å. O4, O7, O15 and O16 have 2 B at 1.36 to 1.52 Å (119 to 123° apart). O6 and O14 have 2 H at 0.98 to 1.00 Å (106 to 110° apart) and 1 Na at 2.35 to 2.41 Å. O8 has 2 B at 1.46 and 1.47 Å (123° apart) and 1 Ca at 2.43 Å. O9 and O11 have 2 H at 0.98 to 1.00 Å (105 to 106° apart) and 1 Ca at 2.42 to 2.45 Å. O12 has 1 H at 0.98 Å, 1 B at 1.46 Å and 1 Ca at 2.37 Å. O13 has 2 B at 1.46 and 1.47 Å (121° apart) and 2 Ca at 2.49 and 2.56 Å. O17 has 2 H at 0.99 Å (107° apart) and 2 Na at 2.39 and 2.44 Å (Na–O–Na 84°). The shortest Na–Na distance is 3.24 Å and Ca–Ca 3.89 Å.", "The strongest bonds, judged by their lengths, form layers, and the shortest contact between those is H–O at 1.66 Å. Between atoms other than H it is O–O at 2.65 Å.", "DFT ends in this structure both from the starting structure and from a learned potential's guess.", "Formation energy: −1.694 eV per atom, from bcc Na (space group Im-3m), fcc Ca (space group Fm-3m), H₂ molecules, α-rhombohedral B (space group R-3m) and O₂ molecules.", "Magnetism: no moments survive from a start with parallel spins.", "Band gap (rev-vdW-DF2): 5.11 eV, indirect, from the zone-boundary point k = (0, 0.5, −0.5) to Γ. The least direct gap is 5.17 eV, at Γ. Here k is in the reciprocal axes of the conventional cell."]}, "run_times": {"this_calculation": ["The learned potential PET-MAD, first guess at the structure, which DFT may not use (80 atoms): 41 s on 4 vCPUs (AMD EPYC).", "VASP, rev-vdW-DF2 single point, 2 runs (80 atoms, 8 k-points, spin-polarised, light settings): 7.1 to 9.0 min each on 32 vCPUs.", "The learned potential PET-OMat, finite-difference Hessian to precondition DFT's relaxation, 5 runs (80 atoms): 43 to 66 s each on 4 vCPUs, summing to 4.4 min.", "VASP, rev-vdW-DF2 relaxation, 4 runs (80 atoms): from 11 min (6 k-points, 4 steps) to 60 min (8 k-points, 15 steps) on 32 vCPUs, summing to 2.1 h.", "VASP, rev-vdW-DF2 relaxation, unconverged (80 atoms, 6 k-points, 26 steps): 75 min on 32 vCPUs (Intel Xeon).", "VASP, rev-vdW-DF2 single point with band energies (80 atoms, 18 k-points, bands at 130 k-points): 39 min on 32 vCPUs (Intel Xeon).", "Together these used 137 vCPU-hours."]}}